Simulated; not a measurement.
{"formula": "CaPbZnCl6", "space_group": "P-31c", "property": "electric field gradients and quadrupole couplings", "method": {"name": "r²SCAN+rVV10", "program": "dft", "known_error": "In our tests on 74 crystals, 83 quadrupole couplings of various elements lay typically 10% from the measured ones, and within 25% four times in five, though small ones can be far off."}, "notes": ["The gradients are for atoms at rest. Vzz is the tensor's principal value of largest size. A coupling is the size of eQVzz/h, for the isotope's tabulated quadrupole moment Q (Stone, IAEA, INDC(NDS)-0833, 2021).", "Spin–orbit coupling is left out, which can move the gradients at and beside Pb. In our tests it moved some heavy elements' by next to nothing, and Bi's in Bi₂Se₃ by over half.", "We haven't compared a gradient at Pb with measurement, so the known error doesn't cover it.", "The remaining notes are on the crystal's structure and ground state.", "Without spin–orbit coupling, the gap in r²SCAN+rVV10 of a halide of Tl or Pb is typically about 10% too narrow.", "With spin–orbit coupling a gap in r²SCAN+rVV10 is usually too narrow, so it needn't be nearer the real one than the gap without."], "caution": "Some of these results are doubtful; see the notes after them.", "values": {"sites": {"Ca": {"Vzz_1e21_V_per_m2": 0.96, "asymmetry": 0.0, "isotope": "43Ca", "quadrupole_coupling_size_MHz": 0.946, "highest_NQR_line_MHz": 0.203}, "Pb": {"Vzz_1e21_V_per_m2": 0.22, "asymmetry": 0.0}, "Zn": {"Vzz_1e21_V_per_m2": -0.179, "asymmetry": 0.0, "isotope": "67Zn", "quadrupole_coupling_size_MHz": 0.527, "highest_NQR_line_MHz": 0.158}, "Cl": {"Vzz_1e21_V_per_m2": 8.4, "asymmetry": 0.83, "Vzz_axis": "at 19° to its shortest bond (to Zn)", "isotope": "35Cl", "quadrupole_coupling_size_MHz": 16.6, "highest_NQR_line_MHz": 9.2}}}, "structure": {"cell": {"a": 6.698, "c": 12.157}, "sites": [["Ca", "2c", "1/3", "2/3", 0.25], ["Pb", "2b", 0, 0, 0], ["Zn", "2d", "2/3", "1/3", 0.25], ["Cl", "12i", 0.0287, 0.3728, 0.6322]], "relaxed_in": "r²SCAN+rVV10", "starting_structure": "a calculated one from the Alexandria database"}, "ground_state": {"method": "r²SCAN+rVV10", "program": "dft", "energy_above_hull_meV_per_atom": 49, "magnetic_order": "none"}, "notes_on_the_results": {"notes": ["By Löwdin's projections, Cl's p orbital along the axis of Vzz holds 1.78 electrons, and the two across it 1.89 each on average. These counts move charge from anions to cations, so they compare only between sites with like neighbours, and to about 0.03 electron. In our tests an imbalance of under 0.2 electron followed the gradient poorly.", "Where the asymmetry is near 1, Vzz's sign and axis say little."]}, "run_times": {"this_property": ["r²SCAN+rVV10 single point with electric field gradients (18 atoms, 108 k-points): 10 s on 16 vCPUs (Intel Xeon).", "r²SCAN+rVV10 single point (18 atoms, 108 k-points): 11 s on 16 vCPUs (Intel Xeon).", "Together these used 5.6 vCPU-minutes."]}}